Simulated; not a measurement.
{"formula": "Ag3GeS4", "space_group": "Pmn2_1", "property": "relaxed structure and formation energy", "method": {"name": "r²SCAN", "program": "dft", "known_error": "On compounds other than oxides and halides in our tests, it missed measured formation enthalpies by 0.06 eV per atom and volumes by 1.6% on average. Its competing phases and elements may have used any of our builds. Put on one zero, their energies agreed within 0.13 meV per atom in nine of ten, but about one magnetic run in fifty ended in another state."}, "notes": ["A learned potential took the relaxation's first steps, and DFT finished it. No distortion of lower symmetry was looked for, except any that an order of spins or orbitals brings, so the crystal may be unstable against one.", "The hull is built from a list of measured and predicted phases of these elements, in the same method. Most of those were relaxed by a learned potential and then loosely by DFT, which in a few left the potential's cell as it was.", "In our tests the cohesive energies of 22 transition metals missed by 0.4 eV per atom on average, and a compound carries its elements' errors in proportion.", "The states at the Fermi level are averaged over about 0.1 eV.", "A label such as Ag1 counts that element's sites, in the structure's order.", "The formation energy is relative to fcc Ag, diamond Ge and orthorhombic S₈."], "caution": "Some of these results are doubtful; see the notes after them.", "structure": {"cell": {"a": 7.764, "b": 6.91, "c": 6.655}, "sites": [["Ag", "2a", 0, 0.1437, 0], ["Ag", "4b", 0.2438, 0.3231, 0.4924], ["Ge", "2a", 0, 0.8204, 0.5053], ["S", "2a", 0, 0.1237, 0.623], ["S", "2a", 0, 0.8178, 0.17], ["S", "4b", 0.2357, 0.6704, 0.6157]], "relaxed_in": "r²SCAN", "before_relaxation": {"source": "a calculated one from the Alexandria database", "space_group": "Pmn2_1", "cell": {"a": 7.889, "b": 6.936, "c": 6.702}, "sites": [["Ag", "2a", 0, 0.1477, 0], ["Ag", "4b", 0.247, 0.3257, 0.4951], ["Ge", "2a", 0, 0.8243, 0.5062], ["S", "2a", 0, 0.1304, 0.6228], ["S", "2a", 0, 0.8208, 0.1694], ["S", "4b", 0.2345, 0.6731, 0.6181]]}}, "values": {"formation_energy_eV_per_atom": -0.225, "energy_above_hull_meV_per_atom": 33, "cohesive_energy_eV_per_atom": 3.26, "band_gap_eV": 0.0, "states_at_fermi_level_per_eV_per_atom": 0.72, "unenhanced_sommerfeld_coefficient_mJ_per_K2_per_mol_of_atoms": 1.69, "density_g_per_cm3": 4.88, "volume_Å3_per_atom": 22.31, "magnetic_order": "none", "dimensions_of_bonding": 3, "is_polar": true, "nearest_neighbours_Å": {"Ge–S": 2.23, "Ag–S": 2.5}, "neighbours": {"Ag1": "4 S (1 at 2.51, 1 at 2.52 and 2 at 2.54 Å) [AgS₄ tetrahedron]", "Ag2": "4 S (1 at 2.50, 2 at 2.51 and 1 at 2.54 Å) [AgS₄ tetrahedron, angles 103 to 115°]", "Ge": "4 S (3 at 2.23 and 1 at 2.24 Å) [GeS₄ tetrahedron]", "S1": "1 Ge at 2.24 Å and 3 Ag (2 at 2.50 and 1 at 2.51 Å)", "S2": "1 Ge at 2.23 Å and 3 Ag (2 at 2.51 and 1 at 2.52 Å)", "S3": "1 Ge at 2.23 Å and 3 Ag (1 at 2.51 and 2 at 2.54 Å)"}, "shortest_distances_of_other_pairs_Å": {"Ag–Ag": 3.79, "Ag–Ge": 3.89}, "lowest_mixture_of_other_formulas": [{"formula": "Ag2GeS3", "space_group": "Cc", "share_of_atoms": 0.625, "formation_energy_eV_per_atom": -0.301, "structure_is_from": "our own calculations"}, {"formula": "Ag8GeS6", "space_group": "Pna2_1", "share_of_atoms": 0.312, "formation_energy_eV_per_atom": -0.225, "structure_is_from": "the Materials Project"}, {"formula": "S", "share_of_atoms": 0.062}], "energy_above_that_mixture_meV_per_atom": 33}, "notes_on_the_results": {"notes": ["Through its 4 S, each Ag shares corners with 8 Ag (Ag–S–Ag 98 to 111°) and 4 Ge. Through its 4 S, Ge shares corners with 12 Ag.", "Another structure of this formula, one from OQMD in space group I-42m, lies 1 meV per atom below the crystal, which counts as a tie, and has nearly the same volume.", "No lower state came from starting with parallel or opposed spins."]}, "run_times": {"relaxation_and_ground_state": ["The learned potential PET-MAD, first guess at the structure, which DFT may not use (16 atoms): 16 s on 4 vCPUs (AMD EPYC).", "r²SCAN single point, 2 runs (16 atoms): 55 s (36 k-points, spin-polarised) and 61 s (96 k-points, light settings) on 4 vCPUs (Intel Xeon).", "r²SCAN single point, 9 runs: from 23 s to 48 s (both of those: 16 atoms, 96 k-points, spin-polarised, light settings) on 16 vCPUs (Intel Xeon), summing to 5.4 min.", "r²SCAN relaxation (16 atoms, 120 k-points, 6 steps): 38 s on 16 vCPUs (Intel Xeon).", "r²SCAN single point with band energies (16 atoms, 128 k-points, bands at 142 k-points): 41 s on 16 vCPUs (Intel Xeon).", "Together these used 1.9 vCPU-hours."]}}